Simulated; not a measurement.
{"title": "AsH₂* → AsH* + H*, at two bonded surface atoms (Al–AsH₂ and As–H) on AlAs(110)", "sort": "decomposition of an adsorbed fragment", "process": "epitaxy on AlAs from the vapour, or its doping, pretreatment or contamination", "equation": "AsH₂* → AsH* + H*", "surface": "AlAs(110): unreconstructed, and the face of cleavage rather than the usual one of growth. It is clean but for the reacting site. The site is two bonded surface atoms (Al and As), of which the first bears AsH₂ and the second H. In the equation, * marks a group on the surface.", "series": [{"series": "decomposition of an adsorbed fragment, as the crystal changes (reaction: AsH₂* → AsH* + H*; face: (110); cover of the other sites: none; site: two bonded surface atoms; other atom's group: H)", "what_changes": "the crystal", "here": "AlAs, at two bonded surface atoms (Al–AsH₂ and As–H)"}, {"series": "decomposition of an adsorbed fragment, as the reaction changes (crystal: AlAs; face: (110); cover of the other sites: none; site: two bonded surface atoms; other atom's group: H)", "what_changes": "the reaction", "here": "AsH₂* → AsH* + H*, at two bonded surface atoms (Al–AsH₂ and As–H)"}], "method": {"slab": "The slab has 5 atomic layers, and was built at the bulk's r²SCAN+rVV10 lattice constants. Its lowest layer is held, as is the underside's ending of H. The top's reconstruction and cover were chosen, and weren't tested against others. For this record DFT relaxed all but the 24 held atoms of the slab's 76 (Al₃₀As₃₁H₁₅), in a periodic cell of 12.02 by 11.33 Å at 90° (1.36 nm²) that is 25 Å high.", "dft": "Plane-wave PAW DFT in our DFT code, with a cutoff of 510 eV (around which the plane waves fade out), a 2×2 mesh of k-points shifted from Γ by 0.5 and 0.5 of a step, Gaussian smearing of 0.02 eV and a dipole correction. Structures were converged on r²SCAN+rVV10's own forces, to 0.03 eV/Å unless a doubt says otherwise, by our optimiser, in which a learned potential only chooses the next point. Each energy is then a single point with a search for lower electronic states, magnetic ones included. The values in HSE06-D3(BJ), rev-vdW-DF2, RPBE and ωB97M-V are such single points on r²SCAN+rVV10's structures, and not those methods' own minima or saddles. RPBE has no dispersion term, so can put a state that dispersion binds, as it does a large adsorbed molecule, far too high.", "search": "Paths were searched with the potential PET-MAD (PET-MAD-S 1.6, learned from r²SCAN without spin), with D3(BJ) added. From 14 choices of reacting atoms it relaxed 100 poses with the bonds half made, tried to climb from 17 of them to saddles, and drove the bonds from 10 other starts, and found 12 paths, repeats included. The choices were of these sorts: the group's H moves to a surface As atom that is three or more bonds from its site, and its As atom bonds to a surface As atom that is bonded to its site; the group's H moves to a surface As atom that is three or more bonds from its site, and its As atom bonds to a surface As atom that is three or more bonds from its site; the group's H moves to a surface As atom that is bonded to its site, and its As atom bonds to a surface As atom that is bonded to its site; the group's H moves to a surface As atom that is bonded to its site, and its As atom bonds to a surface As atom that is three or more bonds from its site; the group's H moves to a surface Al atom that is three or more bonds from its site, and its As atom bonds to a surface As atom that is bonded to its site; the group's H moves to a surface Al atom that is three or more bonds from its site, and its As atom bonds to a surface As atom that is three or more bonds from its site. 5 of the lowest paths were then tried in DFT. The record gives one that runs downhill from the gas if there is one, and otherwise the lowest, preferring those without side reactions. Each saddle has a negative curvature in DFT, and was followed down on both sides. A lower path, or another reaction altogether, may exist.", "zero_point_terms": "They are harmonic, from the vibrations of 11 atoms at and around the reacting bonds, with all the others held. Each is for r²SCAN+rVV10's own states, and needn't suit a method whose value is between others.", "warnings": "The optimiser's points go through the program's interface for dynamics, which can warn of a trajectory's energy whenever the search jumps to an unrelated structure. A real change of electronic state at a given structure shows against its single point, and is then listed as a doubt."}, "known_errors": ["This sort of step missed our check against measurements. Against a barrier that we estimated from the measured lifetime of SiH₃ on Si(001) and an assumed prefactor, with zero-point terms added and the lowest of our mechanisms, r²SCAN+rVV10 was 0.34 eV too low (36% of its size). On the same structures the error was 0.34 eV (37%) in HSE06-D3(BJ), 0.53 eV (56%) in rev-vdW-DF2, 0.40 eV (43%) in RPBE.", "In 94 random steps of this kind, a second search with two to four times the tries found a path more than 0.1 eV lower, or one with no barrier, in 6, where barriers averaged 1.0 eV. Six slower ones hadn't ended, and neither search can find a mechanism that wasn't among its routes.", "On our structures, mostly of non-metals, VASP's single points repeated 133 of r²SCAN+rVV10's barriers to 0.008 eV on average (1% of their mean size), and 159 reaction energies to 0.012 eV (1%). A finer k-mesh moved such values by under 0.01 eV on average (under 1%), and by 0.17 eV at most.", "Energies are electronic ones, extrapolated to no smearing, with no zero-point, thermal or entropy terms and no spin–orbit coupling. They hold for this slab and coverage, and the slab's size wasn't varied for this case."], "doubts": ["Some of these results are doubtful; see the notes after them."], "reacting_bonds": {"site_and_mechanism": "the group's H moves to a surface As atom that is three or more bonds from its site", "bonds_to_form": ["H76–As11"], "bonds_to_break": ["As74–H76"]}, "outcome": "One saddle was found on the path.", "values": [{"quantity": "barrier", "definition": "The energy of the saddle less that of the surface before the step. The path itself starts 0.04 eV above the latter, and no barrier between those two was calculated.", "eV": {"r²SCAN+rVV10": 1.43, "HSE06-D3(BJ)": 1.42, "rev-vdW-DF2": 1.33, "RPBE": 1.47}, "agreement": "The slab's 3 methods with dispersion span 0.10 eV, or 7% of r²SCAN+rVV10's value.", "zero_point_term_to_add_eV": {"r²SCAN+rVV10": -0.08}}, {"quantity": "reverse barrier", "definition": "The energy of the saddle less that of the path's end.", "eV": {"r²SCAN+rVV10": 0.49, "HSE06-D3(BJ)": 0.49, "rev-vdW-DF2": 0.45, "RPBE": 0.52}, "agreement": "The slab's 3 methods with dispersion span 0.04 eV, or 8% of r²SCAN+rVV10's value."}, {"quantity": "reaction energy", "definition": "The energy of the path's end less that of the surface before the step. It's negative where the step releases energy. The product is the minimum in which this path ends, and may not be the lowest.", "eV": {"r²SCAN+rVV10": 0.94, "HSE06-D3(BJ)": 0.94, "rev-vdW-DF2": 0.87, "RPBE": 0.95}, "agreement": "The slab's 3 methods with dispersion agree on the sign, and span 0.07 eV, or 7% of r²SCAN+rVV10's value. RPBE, without dispersion, has the same sign as r²SCAN+rVV10."}, {"quantity": "reaction energy to the lowest product found", "definition": "The same equation's energy, to the lowest product found, which DFT relaxed from a like state that this or another case had reached on the same face. This case's series take this value. In it Al2 is bonded to H75, As10, As14 and As11; Al9 is bonded to As5, As21, As6 and As74; As11 is bonded to Al3, Al23, As74 and Al2; As74 is bonded to H76, As11, Al8 and Al9; H75 is bonded to Al2.", "eV": {"r²SCAN+rVV10": 0.02, "HSE06-D3(BJ)": -0.01, "rev-vdW-DF2": -0.03, "RPBE": 0.11}, "agreement": "The slab's 3 methods with dispersion lie on both sides of zero, and span 0.05 eV."}], "rate_constants": {"about": "log₁₀ of rates in s⁻¹ over one saddle at one site, by harmonic transition-state theory. Each takes its method's energies, and r²SCAN+rVV10's quantum vibrations of the atoms that the zero-point terms cover, with those under 50 cm⁻¹ raised to that. The spread is that of the methods with dispersion. It isn't the whole error, since tunnelling, other paths, anharmonic motion and the other atoms' entropy are left out. None is given where a barrier is too low for the theory, or from a molecule that the method binds by under 3kT. They haven't been checked against measurements, and aren't rates of growth or etching.", "tables": [{"of": "From the surface before the step over the saddle.", "rates": [{"celsius": 400, "log10_per_second": {"r²SCAN+rVV10": 1.9, "HSE06-D3(BJ)": 2.0, "rev-vdW-DF2": 2.7, "RPBE": 1.6}, "spread_in_decades": 0.8}, {"celsius": 550, "log10_per_second": {"r²SCAN+rVV10": 3.8, "HSE06-D3(BJ)": 3.9, "rev-vdW-DF2": 4.5, "RPBE": 3.6}, "spread_in_decades": 0.7}, {"celsius": 700, "log10_per_second": {"r²SCAN+rVV10": 5.1, "HSE06-D3(BJ)": 5.2, "rev-vdW-DF2": 5.7, "RPBE": 4.9}, "spread_in_decades": 0.6}]}]}, "states": {"about": "All of these are r²SCAN+rVV10's, unless a key names another method. An atom's number is its place in the cell, and a bonded neighbour is any atom within about 1.3 times the sum of the covalent radii, which at a saddle can be a mere contact. Energies count from the surface before the step, with any arriving gas far away. An imaginary wavenumber is from DFT's curvature along a direction that the optimiser's model gave, so its size is a lower limit. Stiff vibrations are the harmonic ones above 1300 cm⁻¹, of the atoms around the reacting bonds alone. A slab's gap and edges are those of the whole thin slab at its k-points, surface states and underside included, so they aren't the material's own. Those points omit Γ, so they can overstate even the slab's gap, and serve only to compare states. The dipole is the whole cell's, and is positive where its positive end is on top.", "in_order": [{"state": "the surface before the step", "is": "a minimum", "energy_eV": 0.0, "lengths_Å": {"H76–As11": 5.42, "As74–H76": 1.53}, "stiff_vibrations_per_cm": [2137, 2165], "bonded_neighbours_Å": {"As5": "Al9 2.38, Al17 2.43, Al8 2.45", "As11": "Al2 2.41, Al3 2.41, Al23 2.47", "As74": "H75 1.52, H76 1.53, Al8 2.45", "H76": "As74 1.53"}, "bader_charges_e": {"As5": -1.93, "As11": -1.91, "As74": -0.13, "H76": -0.26}, "gap_eV": {"r²SCAN+rVV10": 1.9, "HSE06-D3(BJ)": 2.26}, "band_edges_from_the_vacuum_eV": {"r²SCAN+rVV10": {"highest_filled": -5.86, "lowest_empty": -3.96}, "HSE06-D3(BJ)": {"highest_filled": -6.08, "lowest_empty": -3.82}}, "dipole_e_Å": -0.03}, {"state": "the path's start", "is": "a minimum", "energy_eV": 0.04, "lengths_Å": {"H76–As11": 3.65, "As74–H76": 1.52}}, {"state": "the saddle", "is": "a saddle", "energy_eV": 1.43, "lengths_Å": {"H76–As11": 1.67, "As74–H76": 2.0}, "angles_deg": {"As74–H76–As11": 152}, "imaginary_wavenumber_per_cm": 394, "stiff_vibrations_per_cm": [2111], "bonded_neighbours_Å": {"As5": "Al17 2.35, Al8 2.40, Al9 2.44", "As11": "H76 1.67, Al2 2.41, Al3 2.42, Al23 2.54", "As74": "H75 1.53, Al8 2.54, Al9 2.62", "H76": "As11 1.67"}, "bader_charges_e": {"As5": -1.92, "As11": -1.58, "As74": -0.73, "H76": -0.01}, "gap_eV": {"r²SCAN+rVV10": 1.18, "HSE06-D3(BJ)": 1.51}, "dipole_e_Å": 0.12, "other_bonds_since_the_reactants": "Al9–As74 formed"}, {"state": "the path's end", "is": "a minimum", "energy_eV": 0.94, "lengths_Å": {"H76–As11": 1.52, "As74–H76": 2.89}, "bonded_neighbours_Å": {"As5": "Al17 2.33, Al8 2.41, Al9 2.46", "As11": "H76 1.52, Al2 2.43, Al3 2.44, Al23 2.52", "As74": "H75 1.53, Al8 2.47, Al9 2.51", "H76": "As11 1.52"}, "bader_charges_e": {"As5": -1.93, "As11": -1.33, "As74": -0.96, "H76": -0.12}, "gap_eV": {"r²SCAN+rVV10": 1.41, "HSE06-D3(BJ)": 1.79}, "dipole_e_Å": -0.05, "other_bonds_since_the_reactants": "Al9–As74 formed"}]}, "structures": {"about": "Positions in Å of the reacting groups and the atoms that hold them, with the vacuum along +z. The slab is periodic in its plane, so two bonded atoms may be printed a cell apart. The minima and saddles are r²SCAN+rVV10's.", "the path's start": "Al2 4.01 10.84 14.84; Al3 8.01 10.86 14.83; As5 6.03 3.95 15.53; Al8 4.21 5.58 15.42; Al9 7.98 5.14 14.88; As11 6.02 9.69 15.51; Al17 6.02 2.82 13.38; Al23 5.98 8.44 13.38; As74 4.06 6.53 17.67; H75 5.45 7.13 17.52; H76 3.39 7.81 17.20", "the saddle": "Al2 3.86 10.94 14.80; Al3 8.16 10.97 14.81; As5 6.02 3.60 15.42; Al8 4.50 5.46 15.38; Al9 7.74 5.33 15.38; As11 6.01 9.96 15.27; Al17 6.01 2.72 13.25; Al23 6.03 8.41 13.25; As74 6.11 6.77 16.85; H75 6.16 7.07 15.36; H76 6.04 8.71 16.37", "the path's end": "Al2 3.80 10.99 14.79; Al3 8.22 11.02 14.79; As5 6.01 3.54 15.43; Al8 4.60 5.50 15.40; Al9 7.67 5.36 15.41; As11 6.01 10.03 15.09; Al17 6.01 2.73 13.25; Al23 6.03 8.36 13.20; As74 6.14 6.32 17.16; H75 6.20 7.84 17.15; H76 6.02 9.05 16.25"}, "notes_on_the_results": {"doubts": ["Another proposed path, which might be lower, came to nothing in DFT. The path has a hump, at which no saddle was found."]}, "run_times": ["relaxations with the learned potential PET-MAD and D3(BJ) (76 atoms): 23 s on 8 vCPUs (Intel Xeon).", "search for the step's paths with the learned potential PET-MAD and D3(BJ) (76 atoms): 1,898 s on 16 vCPUs (AMD EPYC).", "r²SCAN+rVV10 relaxation in our DFT code, with the learned potential PET-MAD choosing the steps, 8 runs (76 atoms): 73 to 931 s each on 16 vCPUs (AMD EPYC 9755, Intel Xeon).", "r²SCAN+rVV10 single point in our DFT code, with a search for lower electronic states, 12 runs (76 atoms): 98 to 497 s each on 16 vCPUs (AMD EPYC, AMD EPYC 9755, Intel Xeon, Intel Xeon 6975P-C).", "r²SCAN+rVV10 search for saddles and their ends in our DFT code, with the learned potential PET-MAD choosing the steps (76 atoms): 11,894 s on 16 vCPUs (Intel Xeon).", "search for the lowest product with the learned potential PET-MAD and D3(BJ) (76 atoms): 153 s on 16 vCPUs (Intel Xeon).", "rev-vdW-DF2 single point in our DFT code, with a search for lower electronic states, 4 runs (76 atoms): 66 to 109 s each on 16 vCPUs (AMD EPYC, AMD EPYC 9755).", "RPBE single point in our DFT code, with a search for lower electronic states, 4 runs (76 atoms): 56 to 110 s each on 16 vCPUs (AMD EPYC, AMD EPYC 9755).", "HSE06-D3(BJ) single point in our DFT code, with a search for lower electronic states, 4 runs (76 atoms): 19 to 23 s each on one H100.", "ωB97M-V single point in our DFT code, with a search for lower electronic states, 2 runs (76 atoms): 50 to 53 s each on one H100.", "r²SCAN+rVV10 force constants by finite differences in our DFT code, 2 runs (76 atoms): 672 to 731 s each on 16 vCPUs (AMD EPYC)."]}